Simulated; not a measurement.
{"formula": "RbBeSnBr5", "space_group": "C2/c", "property": "Bader charges", "method": {"name": "r²SCAN+rVV10, with Bader's analysis of the density", "program": "our DFT code", "known_error": "In our tests on over 100 crystals, our DFT code's and VASP's mean charges of an element differed by 0.01 e in the median, and by about 0.3 e at most, in perchlorates, where our DFT code's match a calculation with all the electrons."}, "notes": ["Sites are numbered by element in the order of the structure's list, and are given only where an element's atoms differ by 0.05 e or more.", "A Bader charge is not an oxidation state: in a salt it's usually smaller, and in an alloy it also counts how the atoms share the space.", "Our own script averages the atoms' charges, and gives any maximum of the density on a bond between two like atoms of a non-metal or metalloid to those atoms.", "The values leave out spin–orbit coupling.", "The remaining notes are on the crystal's structure and ground state.", "The gap of a halide in r²SCAN+rVV10 is typically 25 to 35% too narrow, by our tests."], "structure": {"cell": {"a": 9.352, "b": 12.548, "c": 10.054, "beta": 115.6}, "sites": [["Rb", "4e", 0, 0.3626, 0.25], ["Be", "4e", 0, 0.6893, 0.25], ["Sn", "4a", 0, 0, 0], ["Br", "4e", 0, 0.1026, 0.25], ["Br", "8f", 0.1197, 0.2147, 0.6458], ["Br", "8f", 0.1701, 0.4113, 0.9311]], "relaxed_in": "r²SCAN+rVV10", "starting_structure": "a calculated one from the Alexandria database"}, "values": {"mean_charges_e": {"Rb": 0.86, "Be": 1.69, "Sn": 1.21, "Br": -0.75}, "charges_of_unlike_sites_e": {"Br1": -0.64, "Br2": -0.78, "Br3": -0.78}, "mean_basin_volumes_Å3": {"Rb": 29.9, "Be": 2.2, "Sn": 23.9, "Br": 41.1}}, "ground_state": {"method": "r²SCAN+rVV10", "program": "our DFT code", "energy_above_hull_meV_per_atom": 68, "magnetic_order": "none"}, "run_times": {"this_property": ["Our DFT code, r²SCAN+rVV10 single point with Bader charges (16 atoms, 84 k-points): 24 s on 16 vCPUs (Intel Xeon)."]}}